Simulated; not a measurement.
{"formula": "MnGeOTe", "space_group": "P2_1/m", "property": "altermagnetism and spin splitting", "method": {"name": "r²SCAN", "program": "dft", "known_error": "Its classing of a given order agreed with a second analysis for all 137 antiferromagnets in our tests, so it is as sure as the calculated order and structure."}, "notes": ["In the calculated order, spins are opposed in all of the Mn–Mn pairs at 3.53 Å and in none at 3.83 Å. The real crystal's pattern can be another.", "The values leave out spin–orbit coupling.", "The remaining notes are on the crystal's structure and ground state.", "r²SCAN can choose the wrong magnetic order, or give one to a crystal that really has none."], "caution": "The crystal's structure or ground state is in some doubt; see the notes after the results.", "values": {"is_altermagnet": false, "largest_spin_moment_within_a_sphere_μB": 4.24}, "structure": {"cell": {"a": 4.084, "b": 3.831, "c": 9.794, "beta": 90.52}, "sites": [["Mn", "2e", 0.2202, 0.25, 0.1213], ["Ge", "2e", 0.1775, 0.25, 0.4048], ["O", "2e", 0.7887, 0.25, 0.5057], ["Te", "2e", 0.2698, 0.25, 0.8368]], "relaxed_in": "r²SCAN", "starting_structure": "a calculated one from the Open Quantum Materials Database"}, "ground_state": {"method": "r²SCAN", "program": "dft", "energy_above_hull_meV_per_atom": 256, "magnetic_order": "antiferromagnetic"}, "notes_on_the_results": {"notes": ["It isn't an altermagnet, since a translation takes one spin's atoms to the other's, which makes the two spins' bands the same at every k-point. None of the orders that were searched is one.", "The remaining notes are on the crystal's structure and ground state.", "The crystal's relaxation began in space group P4/nmm with 8 atoms in the primitive cell, and didn't keep that symmetry.", "Another structure of this formula, one from OQMD in space group Pbca, lies 110 meV per atom below the crystal.", "Without a U, the gap in r²SCAN of a compound with moments on an open d shell can be several times too narrow."]}}